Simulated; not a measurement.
{"formula": "C4H4BaO6", "space_group": "P2_12_12_1", "property": "refractive index and optical absorption", "method": {"name": "r²SCAN+rVV10 by independent particles, moved to HSE06's gap, without excitons, local fields, phonons or spin–orbit coupling", "program": "dft", "known_error": "In our tests on 54 crystals with direct gaps over 1.2 eV, it missed the refractive index measured below the gap by 3% on average, while Abbe numbers were about a quarter too high, and absorption near the edge was often only half the measured."}, "notes": ["The onsets share the error of HSE06's gap. In our tests on 19 crystals other than halides to which it gave over 6 eV, HSE06 missed the measured gap, mostly an edge of absorption, by 0.65 eV on average, and was usually too narrow.", "Coordinates of k are in the reciprocal axes of the conventional cell.", "The remaining notes are on the crystal's structure and ground state.", "The gap in r²SCAN+rVV10 is typically 20 to 30% too narrow, by our tests."], "values": {"refractive_index_at_long_wavelengths": 1.66, "electronic_permittivity": 2.75, "refractive_index_at_589_nm": 1.67, "refractive_index_at_589_nm_by_polarisation": {"along a": 1.7, "along b": 1.69, "along c": 1.63}, "birefringence_at_long_wavelengths": 0.063, "birefringence_at_589_nm": 0.067, "abbe_number": 62, "onset_of_direct_absorption_at_1_per_μm_eV": 6.47, "onset_above_band_gap_eV": 0.05, "onset_of_direct_absorption_at_10_per_μm_eV": 7.35, "direct_absorption_at_589_nm_per_μm": 0, "efficiency_of_an_ideal_solar_cell_0.5_μm_thick_by_direct_absorption_percent": 0.0}, "structure": {"cell": {"a": 8.219, "b": 8.281, "c": 8.922}, "sites": [["Ba", "4a", 0.091, 0.2205, 0.2663], ["H", "4a", 0.008, 0.853, 0.8381], ["H", "4a", 0.0314, 0.6092, 0.7207], ["H", "4a", 0.1162, 0.8634, 0.4757], ["H", "4a", 0.1171, 0.6167, 0.977], ["C", "4a", 0.038, 0.0355, 0.6998], ["C", "4a", 0.0666, 0.5009, 0.9391], ["C", "4a", 0.1822, 0.1357, 0.6409], ["C", "4a", 0.2175, 0.3974, 0.9117], ["O", "4a", 0.0315, 0.9421, 0.4423], ["O", "4a", 0.0948, 0.8939, 0.7701], ["O", "4a", 0.1443, 0.2652, 0.5732], ["O", "4a", 0.1766, 0.9167, 0.1561], ["O", "4a", 0.1804, 0.5468, 0.3206], ["O", "4a", 0.2317, 0.2687, 0.9862]], "relaxed_in": "r²SCAN+rVV10", "starting_structure": "a measured one from the Crystallography Open Database"}, "ground_state": {"method": "r²SCAN+rVV10", "program": "dft", "energy_above_hull_meV_per_atom": 127, "magnetic_order": "none"}, "notes_on_the_results": {"notes": ["Every transition is moved up by 1.30 eV, which makes the least direct gap 6.43 eV, as in HSE06. That is also its band gap, to within 0.02 eV.", "The transition across r²SCAN+rVV10's least direct gap, at a point near k = (0, 0.17, 0), is weak: its Kane energy 2|p|²/m is 0.03 eV, as a mean over polarisations (0.00 along a, 0.08 along b and 0.00 along c). The first transition at that point whose mean Kane energy is 1 eV or more lies 1.38 eV higher.", "Some polarisation reaches 1 per μm at 6.45 eV, and at 6.60 eV all of them do, a spread of 0.15 eV. By axis, it is first reached at 6.47 eV along a, 6.45 eV along b and 6.60 eV along c.", "Up to 13 eV, the mean ε₂, smoothed by 0.1 eV, has 5 peaks, of which the lowest in energy and the most prominent are 2.2 at 7.9 eV, 2.5 at 8.7 eV, 2.0 at 9.5 eV and 2.5 at 10.7 eV."]}, "run_times": {"this_property": ["HSE06 single point with band energies (60 atoms, 3×3×3 k-mesh, bands at 10 k-points): 60 s on 32 vCPUs (AMD EPYC).", "r²SCAN+rVV10 single point with independent-particle optics (60 atoms, 36 k-points, 18-point k-mesh for the optics, 298 bands, k·p interpolation between the k-points): 60 s on 16 vCPUs (AMD EPYC).", "r²SCAN+rVV10 single point with independent-particle optics (60 atoms, 36 k-points, 1 k-point for the optics, 118 empty bands): 65 s on 16 vCPUs (AMD EPYC).", "Together these used 65 vCPU-minutes."]}}